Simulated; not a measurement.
{"formula": "MgGaSb", "space_group": "Pnma", "property": "lattice thermal conductivity", "of": {"temperature_K": 300}, "method": {"name": "the phonons' Boltzmann equation with three-phonon, four-phonon and isotope scattering but none by electrons, and wave-like tunnelling between branches, on forces from r²SCAN", "program": "The DFT code, phono3py 4.13 and FourPhonon 1.3, with our own scripts for the force constants", "known_error": "In our tests near 300 K, some in PBEsol, crystals that were too anharmonic for this method or had imaginary modes came out at 0.3 to 4 times the measured value."}, "notes": ["The crystal is taken as perfectly ordered, and any mixing of its elements on one kind of site, as in a solid solution, would usually lower the conductivity, and greatly if their masses differ widely.", "In r²SCAN the crystal has no gap, or one of under 0.1 eV. Heat that electrons carry, which is most of a good metal's, is left out, and so is their scattering of phonons. In our test, InAs, InSb and black phosphorus, whose calculated gaps are under 0.1 eV, came within 13% of their measured conductivities. Cu, TiC and θ-TaN came within 15% of the lattice's part in published calculations that have that scattering, but W was 4 times as high. Al was about 2 to 3.5 times as high as published even without it. TiN, HfN, TaC and NbC, which were checked for their high values, were 4 to 9 times as high as published lattice parts.", "The supercells' electrons are smeared by 0.2 eV, which weakens any anomaly that comes from the Fermi surface.", "Wavevectors q are in the reciprocal axes of the conventional cell.", "The values leave out spin–orbit coupling."], "caution": "Some of these results are doubtful; see the notes after them.", "structure": {"cell": {"a": 7.465, "b": 4.77, "c": 8.26}, "sites": [["Mg", "4c", 0.1312, 0.25, 0.0757], ["Ga", "4c", 0.0037, 0.25, 0.6881], ["Sb", "4c", 0.2377, 0.25, 0.4112]], "relaxed_in": "r²SCAN", "starting_structure": "a calculated one from the Alexandria database"}, "values": {"conductivity_W_per_m_K": null}, "ground_state": {"method": "r²SCAN", "program": "dft", "energy_above_hull_meV_per_atom": 184, "magnetic_order": "none"}, "notes_on_the_results": {"notes": ["The conductivity isn't settled, since in displacements as large as thermal motion's at 300 K the cubic forces are 30.4% of the harmonic ones, and we trust force constants of the lattice at rest only up to 30%. Its phonons' widths are on average 5.1% of their frequencies. The fitted force constants give no imaginary phonon.", "The solution itself came to 0.71 W/(m K), as a mean over directions. That and the figures below may be far off, and count as no values. In our tests, crystals that were too anharmonic mostly came out at 0.4 to 0.9 times their measured conductivities, but CuI at 4 times. The force constants were fitted to the forces in 118 randomly displaced supercells, without the long-range forces of Born charges, which need a gap.", "By direction, the solution came to 0.76 W/(m K) along a, 0.76 along b and 0.60 along c.", "The heat capacity is 1.63 MJ/(m³ K). In displacements as large as classical thermal motion's, the cubic forces are 30% of the harmonic ones. The strongest bonds set that figure, which says little of a loosely held atom. Over all the modes, most of which carry little heat, the phonons' widths are on average 5.1% of their frequencies, and would be 3.3% without four-phonon scattering. Four-phonon collisions make 25% of the scattering of those that carry the heat.", "Half of the heat is carried by phonons below 31 cm⁻¹, and nine tenths below 81, in a spectrum that reaches 229 and whose widest gap runs from 135 to 172. Half is carried by free paths of over 10 nm, in modes that hold 0.77% of the heat capacity. Half is carried by phonons that are faster than 1.7 km/s, and half by those that live longer than 5.7 ps. These medians follow whichever modes still carry the heat, so more scattering can raise them.", "By frequency, in steps of 20 cm⁻¹ from zero, the shares of the heat are 28, 37, 17, 7, 4 and 1%, with 5% above 120. By branch, counted from the lowest at each wavevector, the first 6 carry 22, 22, 23, 4, 2 and 1%, and the other 30 together 25%.", "These are the 8 modes with the largest shares of the heat on this mesh of 637 wavevectors, each with its number of equivalent wavevectors, its frequency, speed and lifetime, and their joint share: branch 3 at q = (1/7, 0, 0), ×2, 21 cm⁻¹, 3.2 km/s, 19 ps, 3.1%; branch 3 at q = (0, 1/13, 0), ×2, 19 cm⁻¹, 3.4 km/s, 21 ps, 3.0%; branch 3 at q = (0, 1/13, 1/7), ×4, 27 cm⁻¹, 3.4 km/s, 10.0 ps, 2.6%; branch 3 at q = (1/7, 1/13, 1/7), ×8, 37 cm⁻¹, 3.2 km/s, 5.7 ps, 2.5%; branch 3 at q = (1/7, 1/13, 0), ×4, 32 cm⁻¹, 3.6 km/s, 7.7 ps, 2.5%; branch 3 at q = (1/7, 0, 1/7), ×4, 30 cm⁻¹, 3.2 km/s, 9.7 ps, 2.4%; branch 1 at q = (1/7, 0, 0), ×2, 14 cm⁻¹, 2.2 km/s, 30 ps, 2.3%; branch 2 at q = (0, 0, 1/7), ×2, 13 cm⁻¹, 2.1 km/s, 36 ps, 2.2%. The modes nearest Γ also stand for the longer waves that the mesh misses, so their shares, and those of the lowest frequencies, depend on the mesh. The four-phonon rates are sampled at random, so the lifetime and share of a mode that is scattered mostly that way can be far off.", "It would be 34% higher without four-phonon scattering, 1% higher with one isotope of each element, and the same by relaxation times, which treat every collision as resisting the flow. Tunnelling between modes gives 18% of it, or 0.12 W/(m K), which is left out of the shares of the heat above. Our own correction for the longest sound waves, which phono3py's mesh samples poorly, gives 12% of the conductivity. In grains of 100 nm, whose walls scatter every phonon, it is 0.61 W/(m K), or 86% as much. That includes 0.13 W/(m K) of tunnelling, which was calculated again with the walls' scattering added to the modes' widths. Of the heat in those grains, tunnelling aside, half is carried below 36 cm⁻¹ and nine tenths below 90, and the lowest three branches carry 61%. With tunnelling, the conductivity within such a grain is 0.64 W/(m K) along a, 0.66 along b and 0.51 along c. Tunnelling isn't calculated again for the mean values without four-phonon scattering and with one isotope of each element, but is held at 0.12 W/(m K).", "By the fitted force constants, the lowest optical mode at Γ is 47 cm⁻¹, moving the atoms mostly along b, with 70% of its kinetic energy on Sb, 16% on Mg and 15% on Ga; and the lowest mode of the waves that double the cell, at q = (0, 1/2, 0), is 32 cm⁻¹, with 75% of its kinetic energy on Sb and 19% on Mg. Under 40 cm⁻¹ the fit can be off by tens of cm⁻¹, and can hide a weak instability. A mode can be low because its atoms are heavy, so these shares needn't show which atom is held most loosely.", "At 300 K its phonons are strongly damped. Heat then also shifts their frequencies, which is left out, and can change the value by a third or more.", "A separate calculation of its harmonic spectrum, by frozen waves, found no imaginary mode at its own wavevectors."]}, "run_times": {"this_property": ["Drawing of randomly displaced supercells: 2 s on 4 vCPUs (AMD EPYC).", "r²SCAN single point, 122 runs: from 7 s (36 atoms, 18 k-points) to 2.1 min (60 atoms, 3×3×3 k-mesh) on 16 vCPUs, summing to 79 min.", "phono3py and FourPhonon, phonon Boltzmann transport with three-phonon scattering and randomly sampled four-phonon processes, after a fit of force constants to given forces (12 atoms, 637 three-phonon q-points): 2.0 min on 16 vCPUs (AMD EPYC).", "Together these used 22 vCPU-hours."]}}